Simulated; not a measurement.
{"formula": "Ag2Nb4O11", "space_group": "R-3c", "property": "surface energy and band edges", "of": {"face": "(0 0 0 1)", "terminations": ["half a plane of O, with Ag at 1.01 Å beneath it as cut", "half a plane of O, with O at 1.56 Å beneath it as cut"]}, "method": {"name": "r²SCAN on a slab", "program": "dft"}, "notes": ["The cut leaves half of one plane on each side, and a face that ends in a whole plane can have very different values.", "The cut breaks 11.9 Ag–O (2.54 to 2.84 Å) and 9.0 Nb–O (1.97 to 1.99 Å) bonds per nm², for the two new faces together.", "The slab's two sides differ, so its energy and stress are their means, and any pair of numbers is in the order of the terminations.", "The slab is bare and stoichiometric. A learned potential (PET-OMat) chose its cut.", "The remaining notes are on the crystal's structure and ground state.", "A measured crystal that otherwise matches it is reported with a distortion to a lower symmetry, which the calculated one lacks.", "r²SCAN puts Cu's and Ag's filled d levels too high, so such a compound's gap is typically 0.8 to 1.5 eV too narrow, and can close."], "caution": "Some of these results are doubtful; see the notes after them.", "structure": {"cell": {"a": 6.218, "c": 36.953}, "sites": [["Ag", "12c", 0, 0, 0.1702], ["Nb", "6b", 0, 0, 0], ["Nb", "18e", 0.3628, 0, 0.25], ["O", "12c", 0, 0, 0.0933], ["O", "18e", 0.7533, 0, 0.25], ["O", "36f", 0.0354, 0.2773, 0.531]], "relaxed_in": "r²SCAN", "starting_structure": "a calculated one from the Materials Project", "slab": {"atoms": 136, "thickness_A": 24.6, "surface_cell": {"a": 6.22, "b": 10.77, "gamma": 90.0}}}, "values": {"mean_surface_energy_J_per_m2": null, "ionisation_energy_eV": null, "electron_affinity_eV": null}, "ground_state": {"method": "r²SCAN", "program": "dft", "energy_above_hull_meV_per_atom": 8, "magnetic_order": "none"}, "notes_on_the_results": {"notes": ["As cut, the slab has an electric field inside, from a polar cut or from charge that passes between its sides, and it wasn't relaxed. Another termination of this face needn't have one. Such a field tilts a slab's levels, and makes its energy depend on its thickness. So its figures are unreliable, and none is given as a value."], "on_the_method": {"known_error": "None applies, since it gives no value."}}, "run_times": {"this_property": ["The learned potential PET-OMat, first guess at the structure, which DFT may not use (34 atoms): 13 s on 4 vCPUs (AMD EPYC).", "The learned potential PET-OMat, screening and relaxations of candidate slabs, 5 runs: from 2.6 min (at most 128 atoms, 1 face) to 8.4 min (at most 128 atoms, 7 faces) on 16 vCPUs, summing to 25 min.", "r²SCAN single point, 16 runs: from 17 s (68 atoms, 2 k-points, cell with vacuum) to 17 min (136 atoms, 54 k-points, cell with vacuum) on 16 vCPUs, summing to 60 min.", "r²SCAN single point, 3 runs (34 atoms): from 50 s (40 k-points) to 64 s (48 k-points) on 4 vCPUs (Intel Xeon), summing to 2.8 min.", "r²SCAN relaxation in a fixed cell, 4 runs (6 k-points, cell with vacuum): from 53 s (68 atoms, 8 steps) to 6.5 min (170 atoms, 13 steps) on 16 vCPUs (Intel Xeon), summing to 12 min.", "r²SCAN single point with band energies, 2 runs (8 k-points, cell with vacuum): 2.5 min (102 atoms, bands at 17 k-points) and 7.2 min (170 atoms, bands at 14 k-points) on 16 vCPUs (Intel Xeon).", "r²SCAN single point with band energies, 2 runs (34 atoms, bands at 1 k-point): 16 s (25 k-points) and 24 s (32 k-points) on 4 vCPUs (Intel Xeon).", "HSE06 single point with band energies (34 atoms, 32 k-points, bands at 4 k-points): 66 s on 16 vCPUs (AMD EPYC).", "HSE06 single point, 2 runs (2 k-points, cell with vacuum): 77 s (102 atoms) and 1.8 min (68 atoms) on 16 vCPUs.", "Together these used 30 vCPU-hours.", "These runs were for 5 cuts of its faces together."]}}